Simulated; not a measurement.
{"material": "amorphous As₁₈Ge₁₇Sb₉Se₅₆", "family": "selector and phase-change alloys", "design": {"base": "Se", "second": "Sb", "second_percent": 9, "third": "As", "third_percent": 18, "fourth": "Ge", "fourth_percent": 17}, "nominal_atomic_percent": {"As": 18.0, "Ge": 17.0, "Sb": 9.0, "Se": 56.0}, "method": "A learned potential (a NEP) cooled 6 melts of about 100 atoms (starting temperature 1200 K) at 0.7 K/ps, under 0.3 GPa, and another, PET-MAD, annealed them. r²SCAN+rVV10 then relaxed each glass's atoms and volume at 0 K. The melts were cooled under a load, which was chosen to bring six trial glasses near their measured densities. So fast a quench leaves more disorder than a real glass has, and the composition may really crystallise or unmix. VASP then calculated the cells in r²SCAN+rVV10 at one k-point, without spin. A cell counts as relaxed if no force is over 0.15 eV/Å. A learned potential proposes how the ions follow a strain or a field, and directions in which it slides are pinned. That can leave one cell's modulus a fifth too high. The moduli are Voigt's averages, an upper bound. Neighbours are counted within 0.4 Å of the sum of their covalent radii but not across four-membered rings, and their means are over the atoms. The mean bond length averages each kind of bond's median. The formation energy is from the elements' crystals and molecules, whose runs had their own cutoff and k-meshes, with no correction. The electrons' responses are plain r²SCAN's. The spectrum is of independent electrons on a finer mesh, with the empty bands raised by HSE06's shift. Tauc's line is fitted where α is 100,000 to 400,000 per cm. The index is at 1550 nm, from that spectrum alone. The index leaves out the defects' absorption, below the Tauc gap or under 0.25 eV in r²SCAN. A nearly gapless cell's index can be a fifth from the others'.", "check_against_measurements": {"summary": "Against measurements on chalcogenide films and glasses, this method's mean error, and its root-mean-square error in a change, were: density 3% low and 4% (32 cases, and 1 with no value); Young's modulus 14% low and 20% (32 cases); index 7% high and 11% (18 cases); dielectric constant κ 4% high and 24% (8 cases, and 2 with no value); Tauc gap 22% low and 29% (27 cases). Over amorphous materials of all sorts, they were 1% high and 2% for 50 bond lengths, and 1% high and 13% for 53 coordination numbers. Between like materials the Tauc gap did no better than predicting no change. There were too few cases to judge dielectric constant κ. No formation energy or thermal conductivity was compared.", "properties": {"density": {"bar": "met", "least_change_taken_as_resolved": "10%"}, "Young's modulus": {"bar": "missed, with an error in a change of 20%, against a bar of 13% and 44% for predicting no change", "least_change_taken_as_resolved": "22%"}, "refractive index": {"bar": "missed, with an error in a change of 11%, against a bar of 3.5% and 22% for predicting no change", "least_change_taken_as_resolved": "13%"}, "mean bond length": {"bar": "missed, with an error in a change of 2.7% among films, against a bar of 2% and 22% for predicting no change", "least_change_taken_as_resolved": "4%"}, "mean coordination number": {"bar": "missed, with an error in a change of 13% (15% among films), against a bar of 10% and 69% for predicting no change", "least_change_taken_as_resolved": "17%"}}, "failed": {"Tauc gap, between like materials": "an error in a change of 29%, against a bar of 9% and 24% for predicting no change"}}, "remarks": ["Tauc's line is fitted to the cells' mean r²SCAN spectrum of independent electrons, raised by that much, where α is 100,000 to 400,000 cm⁻¹."], "density_g_per_cm3": {"mean": 4.559, "standard_error": 0.027, "cells": 6}, "youngs_modulus_gpa": {"mean": 18.37, "standard_error": 0.955, "cells": 6}, "refractive_index": {"mean": 2.879, "standard_error": 0.022, "cells": 4}, "static_dielectric_constant": {"mean": 12.306, "standard_error": 0.599, "cells": 4}, "tauc_gap_ev": {"mean": 1.405, "standard_error": 0.037, "cells": 4}, "mean_coordination": {"mean": 2.627, "standard_error": 0.014, "cells": 6}, "mean_bond_length_angstrom": {"mean": 2.46, "standard_error": 0.002, "cells": 6}, "formation_energy_ev_per_atom": {"mean": -0.128, "standard_error": 0.004, "cells": 6}, "reuss_lower_bound_on_youngs_modulus_gpa": 14.985, "neighbours": {"As": {"As": {"number": 0.926, "median_distance_angstrom": 2.509}, "Ge": {"number": 0.278, "median_distance_angstrom": 2.484}, "Sb": {"number": 0.12, "median_distance_angstrom": 2.724}, "Se": {"number": 1.694, "median_distance_angstrom": 2.423}}, "Ge": {"As": {"number": 0.294, "median_distance_angstrom": 2.484}, "Sb": {"number": 0.039, "median_distance_angstrom": 2.73}, "Se": {"number": 3.539, "median_distance_angstrom": 2.386}}, "Sb": {"As": {"number": 0.241, "median_distance_angstrom": 2.724}, "Ge": {"number": 0.074, "median_distance_angstrom": 2.73}, "Sb": {"number": 0.074, "median_distance_angstrom": 2.937}, "Se": {"number": 2.685, "median_distance_angstrom": 2.633}}, "Se": {"As": {"number": 0.545, "median_distance_angstrom": 2.423}, "Ge": {"number": 1.074, "median_distance_angstrom": 2.386}, "Sb": {"number": 0.432, "median_distance_angstrom": 2.633}}}, "spectrum": {"note": "Near and below the gap it includes the defect states that so fast a quench leaves.", "photon_energy_ev": [0.4, 0.9, 1.4, 1.9, 2.4, 2.9, 3.4, 3.9, 4.4], "epsilon_2": [0.0, 0.0, 0.45, 2.057, 4.343, 6.751, 8.35, 9.237, 9.495]}, "notes_on_the_results": {"remarks": ["HSE06's highest filled and lowest empty levels at Γ, which may be a defect's, lie 1.52, 1.31, 1.25, 1.29 eV apart in the cells. It puts the six levels on each side of the gap 0.46 eV further apart, on average, than r²SCAN does.", "The cells' own indices are 2.873, 2.930, 2.887, 2.825, and those cells' mean density is 4.550 g/cm³."]}, "run_times": ["melt and quench on a learned NEP in LAMMPS, and an anneal on PET-MAD-S 1.6, 6 runs (98 to 102 atoms): 887 to 941 s each on 4 vCPUs (AMD EPYC).", "r²SCAN+rVV10 relaxation in VASP, 6 runs (98 to 102 atoms): 477 to 1,629 s each on 16 vCPUs (AMD EPYC, Intel Xeon).", "r²SCAN response to a field in VASP, 4 runs (98 to 102 atoms): 1,398 to 2,499 s each on 16 vCPUs (AMD EPYC, Intel Xeon).", "r²SCAN+rVV10 force constants in VASP, 4 runs (98 to 102 atoms): 349 to 712 s each on 16 vCPUs (AMD EPYC, Intel Xeon).", "r²SCAN+rVV10 elastic constants in VASP, 6 runs (98 to 102 atoms): 565 to 1,021 s each on 16 vCPUs (AMD EPYC).", "HSE06 levels in VASP, 4 runs (98 to 102 atoms): 146 to 227 s each on 16 vCPUs (AMD EPYC).", "r²SCAN optical spectrum in VASP, 4 runs (98 to 102 atoms): 363 to 698 s each on 16 vCPUs (AMD EPYC)."]}